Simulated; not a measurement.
{"formula": "Ra2MgNpO6", "space_group": "Fm-3m", "property": "relaxed structure and formation energy", "method": {"name": "r²SCAN", "program": "dft", "known_error": "On compounds of Pa to Cm in our tests, with or without rVV10, it missed over 50 measured formation enthalpies by 0.07 to 0.08 eV per atom and 147 volumes by 2.2% on average."}, "notes": ["DFT took every step of the relaxation. No distortion of lower symmetry was looked for, except any that an order of spins or orbitals brings, so the crystal may be unstable against one.", "The values with spin–orbit coupling rest on a further run, with no atom moved and the spins started along c. All the others leave it out. With Pa to Cm we haven't tested the coupling's effect on the formation energy against measurement, and it can differ much between functionals and between programs.", "The hull is built from a list of measured and predicted phases of these elements, in the same method. Most of those were relaxed by a learned potential and then loosely by DFT, which in a few left the potential's cell as it was.", "In our tests the cohesive energies of Th to Cm missed by up to 1 eV per atom.", "The formation energy is relative to bcc Ra, hcp Mg, α-Np and O₂ molecules.", "Our list of phases has no other structure of this formula, so none was compared.", "Nearly all the compounds of Ra from which the hull is built are copies of like elements' compounds, so a missing competing phase is likelier than usual.", "A partly filled 5f shell has several states in r²SCAN, and a calculation can end in one that is up to 0.1 eV per atom above the lowest, with another gap and another ranking of the magnetic orders.", "The moments on neptunium are the spins alone, without the orbital moment, which opposes the spin and is usually as large or larger. The real moments on neptunium, and their order, may be quite different, or they may vanish.", "Radium and neptunium have no stable isotopes, so this crystal is radioactive.", "Its gap is called direct or indirect in the zone of the magnetic cell, which is twice as large as the crystal's primitive cell and folds its bands. r²SCAN puts the filled 5f levels of neptunium too high and the empty ones too low, so the real gap may be much wider than r²SCAN's, as it was by 1.5 to 2 eV in our tests of three dioxides.", "With spin–orbit coupling a gap in r²SCAN is usually too narrow, so it needn't be nearer the real one than the gap without.", "r²SCAN can choose the wrong magnetic order, or give one to a crystal that really has none."], "structure": {"cell": {"a": 8.472}, "sites": [["Ra", "8c", 0.25, 0.25, 0.25], ["Mg", "4a", 0, 0, 0], ["Np", "4b", 0.5, 0.5, 0.5], ["O", "24e", 0.2548, 0, 0]], "relaxed_in": "r²SCAN", "before_relaxation": {"source": "a guess, made by putting other elements into another crystal's structure, with its cell estimated from like compounds, by learned potentials and a fit to DFT's volumes", "space_group": "Fm-3m", "cell": {"a": 8.442}, "sites": [["Ra", "8c", 0.25, 0.25, 0.25], ["Mg", "4a", 0, 0, 0], ["Np", "4b", 0.5, 0.5, 0.5], ["O", "24e", 0.2532, 0, 0]]}}, "values": {"formation_energy_eV_per_atom": -3.153, "energy_above_hull_meV_per_atom": 0, "cohesive_energy_eV_per_atom": 5.76, "band_gap_eV": 2.32, "gap_is_direct": false, "least_direct_gap_eV": 2.33, "density_g_per_cm3": 8.84, "volume_Å3_per_atom": 15.2, "magnetic_order": "antiferromagnetic", "kind_of_order_is_decided_in_this_method": true, "net_moment_μB_per_formula_unit": 0.0, "formation_energy_with_spin_orbit_eV_per_atom": -3.181, "band_gap_with_spin_orbit_eV": 1.93, "dimensions_of_bonding": 3, "is_polar": false, "nearest_neighbours_Å": {"Np–O": 2.08, "Mg–O": 2.16, "Ra–O": 3.0}, "neighbours": {"Ra": "12 O at 3.00 Å [RaO₁₂ cuboctahedron]", "Mg": "6 O at 2.16 Å [MgO₆ octahedron]", "Np": "6 O at 2.08 Å [NpO₆ octahedron]", "O": "1 Np at 2.08 Å, 1 Mg at 2.16 Å and 4 Ra at 3.00 Å"}, "shortest_distances_of_other_pairs_Å": {"Ra–Mg": 3.67, "Ra–Np": 3.67}, "lowest_mixture_of_other_formulas": [{"formula": "Ra2NpO5", "space_group": "C2/c", "share_of_atoms": 0.8, "formation_energy_eV_per_atom": -3.155, "structure_is_by_analogy": true}, {"formula": "MgO", "space_group": "Fm-3m", "share_of_atoms": 0.2, "formation_energy_eV_per_atom": -2.973, "structure_is_from": "the Materials Project"}], "energy_above_that_mixture_meV_per_atom": -35}, "notes_on_the_results": {"notes": ["Through its 12 O, Ra shares faces with 6 Ra, 4 Mg and 4 Np, and corners with 12 Ra. Through its 6 O, Mg shares faces with 8 Ra, and corners with 6 Np. Through its 6 O, Np shares faces with 8 Ra, and corners with 6 Mg.", "The relaxed crystal is itself among the listed phases, one built by analogy with a form of Ba₂MgUO₆."]}, "run_times": {"relaxation_and_ground_state": ["r²SCAN single point, 8 runs: from 6 s (10 atoms, 4×4×4 k-mesh, light settings) to 55 s (20 atoms, 32 k-points, spin-polarised, light settings) on 4 vCPUs (Intel Xeon), summing to 4.3 min.", "r²SCAN single point, 3 runs (20 atoms, spin-polarised): from 15 s (32 k-points, light settings) to 22 s (216 k-points) on 16 vCPUs, summing to 58 s.", "r²SCAN relaxation (10 atoms, 4×4×4 k-mesh, spin-polarised, 5 steps): 45 s on 4 vCPUs (Intel Xeon).", "r²SCAN single point with band energies, 3 runs (20 atoms, 216 k-points, spin-polarised): from 36 s (bands at 66 k-points) to 54 s (bands at 12 k-points) on 16 vCPUs (Intel Xeon), summing to 2.2 min.", "r²SCAN single point with band energies (20 atoms, 36 k-points, bands at 11 k-points, spin-polarised): 55 s on 4 vCPUs (Intel Xeon).", "r²SCAN+SOC single point with band energies, 2 runs (20 atoms, 36 k-points): 2.0 min (bands at 11 k-points) and 3.5 min (with a search for the band edges over many further k-points) on 16 vCPUs.", "Together these used 2.7 vCPU-hours."]}}